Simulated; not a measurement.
{"step": "cyclo[CH(O)CHCHCHCHCHCHCH]* → cyclo[CHCHCHCHCHCHCHCH]* + O*", "face": "Cu(111)", "about": "Part of a network of reactions for the thermal atomic layer deposition of Cu on itself. The slab was cut from the crystal at rev-vdW-DF2's lattice (a = 3.608 Å), and is 6.2 Å thick, with its lowest 50% of atoms held. In rev-vdW-DF2's tests of this slab with Cl, CO and an adatom, a finer k-mesh than the energies' moved an energy of adsorption by up to 0.02 eV (1.4%), a wider cell (where the site was the same) by 0.03 eV (2.2%), and more held layers by 0.04 eV (3.0%), where the percentages are of those energies' mean size.", "method": "Plane-wave PAW DFT in our DFT code. rev-vdW-DF2 made the structures and vibrations, from starts that learned potentials proposed, and r²SCAN+rVV10, optB88-vdW and RPBE are single points on those structures. optB88-vdW is close kin to rev-vdW-DF2, so their agreement shows little, and RPBE has no dispersion, so it binds large fragments too weakly. A star marks what is adsorbed. Each fragment is alone in its cell on a clean face, where a film that grows is crowded and rough. Energies are electronic, with no zero-point energy unless they say so. The slab is Cu64, with its lowest 32 atoms held, in a cell of 0.90 nm² by 22.5 Å, with a dipole correction. Its k-mesh is 2×2 shifted for structures and 4×4 shifted for energies, which are extrapolated from a Gaussian smearing of 0.2 eV. Each energy had a search for lower electronic states. rev-vdW-DF2's also tested for a magnet, and the other methods have spin only where it found one. Wavenumbers are with the slab held still, so by the reduced mass the stretch of a bond to one of its atoms is too low, by up to about half where that atom is much the lighter. Reactants and products are each at their lowest found, and apart, from runs that aren't among those timed here. Atoms count as bonded within 1.22 times the sum of their covalent radii plus 0.1 Å, and hollows of different stacking aren't told apart.", "search": "The learned potential PET-MAD began 18 scans and 40 guesses with the bonds half made, and refined the lowest, which it also tried at 24 other places. Another learned potential climbed from 32 copies of the lowest tops. DFT tried 3 of the lowest paths, and a lower one may exist. Moves between sites and conformers are taken to be faster than the step. One calculator jumped between all these structures, which is the likely cause of any warning on its trajectory's energy.", "known_errors": ["Against 15 barriers of small molecules on Ru, Rh, Ir and NiAl, derived from measurements (three are those of functionals that match molecular beams, one of them RPBE), the mean absolute error was 0.41 eV (46% of the mean size) in rev-vdW-DF2, 0.50 (55%) in r²SCAN+rVV10, 0.35 (39%) in optB88-vdW and 0.16 (18%) in RPBE. On average rev-vdW-DF2 put the 7 from the gas 0.56 eV (77%) too low, the 5 splittings on the surface 0.29 eV (31%) too low and the 3 recombinations 0.28 eV (22%) too high. In rev-vdW-DF2, 29 differences between them of over 0.2 eV (0.87 on average) were 58% off, and 86% had the right sign. So rev-vdW-DF2 missed our pass mark (0.2 eV and 25%, with differences under 50% off and 85% right in sign). RPBE met it. Trends between faces are barely tested. No measured case had a halogen, a precursor or a large ligand, or was on Mo or a silicide.", "A random 162 steps were searched again on PET-MAD alone, about three times as hard and from another seed. In rev-vdW-DF2 its top was over 0.1 eV lower (about 14% of a typical barrier) in 24, and that much higher in 11. Only 10 of the lower ones were converged saddles that lead to the products, and those were at most 0.5 eV lower.", "As a test of the program alone, VASP made r²SCAN+rVV10 single points on the same structures for 1099 steps of smaller fragments without spin. Its barriers differed from our DFT code's by a mean 0.004 eV (0.6% of their mean size), and by at most 0.03."], "outcome": "The top is a saddle that was converged on DFT's forces, with a negative curvature along its mode. DFT relaxations from its two sides gave the structures before and after it. Those could stop at 0.05 eV/Å, so either may be a shelf and no true minimum.", "top_above_the_reactants_eV": {"rev-vdW-DF2": 0.33, "r²SCAN+rVV10": 0.49, "optB88-vdW": 0.2, "RPBE": 0.12, "range": "0.37 eV, 130% of their mean size (0.29 eV without RPBE)"}, "reaction_energy_eV": {"rev-vdW-DF2": -0.63, "r²SCAN+rVV10": -0.8, "optB88-vdW": -0.63, "RPBE": -0.6, "range": "0.20 eV, 30% of their mean size (0.17 eV without RPBE)", "signs": "agree"}, "rates": {"about": "By transition-state theory, at kT/h over the highest in free energy of the top and the two sides, with no tunnelling, diffusion or count of equivalent paths. Where two fragments meet, a constant is per site, and is to be multiplied by both coverages. The adsorbate's atoms vibrate harmonically on a rigid slab, with imaginary modes and those under 50 cm⁻¹ raised to that, which understates the entropy of what is loosely bound.", "°C": [200, 300, 400], "forward": {"rev-vdW-DF2_zero_point_change_to_the_top_eV": -0.03, "rev-vdW-DF2_prefactor_over_the_top_at_300_°C_per_s": "1.5e+13", "log10_rate_constant_per_s": {"rev-vdW-DF2": [9.8, 10.5, 10.9], "r²SCAN+rVV10": [8.2, 9.1, 9.8], "optB88-vdW": [11.2, 11.6, 11.9], "RPBE": [12.1, 12.4, 12.5], "range": [3.9, 3.3, 2.7], "range_without_RPBE": [3.0, 2.5, 2.1]}}, "backward": {"rev-vdW-DF2_zero_point_change_to_the_top_eV": 0.0, "rev-vdW-DF2_prefactor_over_the_top_at_300_°C_per_s": "7.3e+12", "log10_rate_constant_per_s": {"rev-vdW-DF2": [2.6, 4.4, 5.7], "r²SCAN+rVV10": [-0.9, 1.5, 3.2], "optB88-vdW": [3.9, 5.5, 6.6], "RPBE": [5.2, 6.6, 7.5], "range": [6.1, 5.1, 4.3], "range_without_RPBE": [4.8, 4.0, 3.4]}}}, "in_rev-vdW-DF2": {"apart": {"cyclo[CH(O)CHCHCHCHCHCHCH]*": "O to 2 Cu; C to 1 Cu (×5)", "cyclo[CHCHCHCHCHCHCHCH]*": "C to 1 Cu (×7)", "O*": "O to 3 Cu"}, "along_the_path": {"before": {"eV_against_the_top_on_the_structures_mesh": -0.25, "parting_O1–C2_Å": 1.49, "bonded": "O to 3 Cu; C to 1 Cu (×2)"}, "top": {"eV_against_the_top_on_the_structures_mesh": 0.0, "parting_O1–C2_Å": 1.95, "bonded": "O to 3 Cu; C to 1 Cu (×2)"}, "after": {"eV_against_the_top_on_the_structures_mesh": -0.96, "parting_O1–C2_Å": 3.38, "bonded": "O to 3 Cu; C to 1 Cu (×4)"}}, "at_the_top": {"bonds_to_the_slab_Å": {"O1–Cu(s)": [1.93, 1.93, 1.95], "C8–Cu(s)": [2.17], "C12–Cu(s)": [2.16]}, "own_bonds_Å": {"C2–C4": 1.44, "C4–C6": 1.37, "C6–C8": 1.45, "C8–C10": 1.42, "C10–C12": 1.42, "C12–C14": 1.44, "C2–C16": 1.44, "C14–C16": 1.38}, "bader_charge_e": -1.02, "bader_charges_e": {"O1": -0.91, "C2": 0.12, "C4": -0.01, "C6": -0.04, "C8": -0.11, "C10": -0.08, "C12": -0.12, "C14": -0.05, "C16": -0.01}, "work_function_eV": {"clean": 5.02, "with_it": 4.38}, "d_band_centre_of_the_bonded_atoms_when_clean_eV": -2.44, "largest_move_of_a_slab_atom_Å": 0.14, "wavenumbers_cm-1": "290i 38 65 72 154 164 208 241 298 310 320 336 374 466 479 586 701 708 724 728 735 775 783 853 882 889 918 927 948 987 1146 1151 1287 1307 1314 1319 1376 1423 1424 1450 1454 1515 1547 2945 3008 3012 3022 3026 3044 3052 3067", "structure_Å": "O1 0.00 0.00 1.18; C2 0.67 0.31 2.98; H3 -0.19 -0.19 3.43; C4 0.51 1.74 3.03; H5 -0.51 2.03 3.30; C6 1.31 2.81 2.70; H7 0.80 3.78 2.82; C8 2.68 3.00 2.30; H9 3.00 4.05 2.41; C10 3.80 2.12 2.22; H11 4.75 2.67 2.21; C12 4.00 0.72 2.28; H13 5.06 0.46 2.39; C14 3.14 -0.39 2.62; H15 3.72 -1.32 2.70; C16 1.81 -0.56 2.94; H17 1.55 -1.60 3.16; Cu(s) 1.29 0.76 -0.06; Cu(s) 0.00 -1.57 0.05; Cu(s) -1.36 0.79 0.06; Cu(s) 2.55 2.99 0.13; Cu(s) 3.88 0.71 0.12"}}, "run_times": ["a search for a fragment's poses with the learned potential PET-MAD (81 atoms): 1,206 s on 16 vCPUs (Intel Xeon).", "a search for a step's saddles with the learned potential PET-MAD (81 atoms): 950 s on 16 vCPUs (AMD EPYC).", "rev-vdW-DF2 search for a saddle and its ends in our DFT code, with the learned potential PET-MAD choosing the steps (81 atoms): 704 s on 16 vCPUs (AMD EPYC).", "rev-vdW-DF2 relaxation of a slab in our DFT code (64 atoms): 33 s on 16 vCPUs (AMD EPYC).", "rev-vdW-DF2 single point on a slab in our DFT code, with a search for lower electronic states, 3 runs (64 to 81 atoms): 61 to 993 s each on 16 vCPUs (AMD EPYC, Intel Xeon).", "r²SCAN+rVV10 single point on a slab in our DFT code, with a search for lower electronic states, 2 runs (64 to 81 atoms): 156 to 304 s each on 16 vCPUs (AMD EPYC).", "optB88-vdW single point on a slab in our DFT code, with a search for lower electronic states, 2 runs (64 to 81 atoms): 51 to 264 s each on 16 vCPUs (AMD EPYC, Intel Xeon).", "RPBE single point on a slab in our DFT code, with a search for lower electronic states, 2 runs (64 to 81 atoms): 42 to 61 s each on 16 vCPUs (AMD EPYC).", "searches for saddles and their ends with a learned potential, and not DFT (81 atoms): 16 s on one shared H100.", "rev-vdW-DF2 force constants of an adsorbate by finite differences in our DFT code, 3 runs (81 atoms): 710 to 1,677 s each on 16 vCPUs (AMD EPYC, Intel Xeon)."]}